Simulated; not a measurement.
{"property": "adsorption energy", "adsorbate": "EtSH", "adsorbate_name": "ethanethiol", "adsorbate_formula": "C2H6S", "surface": "bare WC(0001), ending in W", "series": ["Adsorption of EtSH on the bare close-packed faces of TiN, TaN and WC, changing the compound"], "definition": "The energy of the slab with one adsorbate, less those of the relaxed clean slab and the free adsorbate, so that a negative one means binding. It has no zero-point, thermal or spin–orbit term.", "method": "Plane-wave PAW DFT, with a dipole correction and Gaussian smearing of 0.2 eV, extrapolated to none. r²SCAN+rVV10 relaxed the slabs at a cutoff of 570 eV with a shifted 2×2 mesh, and their energies are single points with a Γ-centred 3×3 mesh. rev-vdW-DF2 and vdW-DF2 each relaxed the lowest structure and its references again, with no search of its own (so a looser form may be lower in it) and with the slab scaled to its own lattice, at 510 eV (570 for vdW-DF2). The free adsorbate is in a box, at Γ with 0.01 eV of smearing, relaxed from a conformer that the learned potential OrbMol chose. The DFT code's cutoffs are the middle of a smooth edge, and its single points have its search for lower electronic states. The slab's runs have no spin.", "slab": "The slab was cut from the bulk crystal, with 7 atomic layers, and W outermost on both sides. The lowest 3 are held at the bulk's places. Its cell has 48 W and 36 C, and one adsorbate on one side, which is 1.14 per nm².", "search": "The learned potential PET-MAD with D3 and another learned potential proposed poses from 240 starts and 48 further moves. DFT took a few steps in 13 trials, and went on to relax 8. The search was for the whole molecule, and didn't look for its reactions, whose products may lie much lower. Starts were put in contact, so a barrier may lie between the gas and a structure here.", "known_errors": "Against 5 measured energies of small molecules on RuO₂, IrO₂ and TiN, r²SCAN+rVV10 failed our check. It missed them by 0.47 eV on average (41% of their mean), mostly binding too strongly. The other methods' errors in the energies were 31% in rev-vdW-DF2, 17% in vdW-DF2 and 36% in RPBE. None of those adsorbates had S. Against the RPA on its own structures, on Cu, Ru, Mo and TiN, r²SCAN+rVV10 bound molecules more strongly by 0.42 eV on average (44%, in 38 cases), and atoms and radicals by 0.45 eV (12%, in 17). rev-vdW-DF2 did so by 21% and 13%. In 70 random cases, two searches that were at least as thorough as this one differed by over 0.05 eV in five (by up to 1.2 eV, or about 50%), and in a sixth only one of them found a minimum with the molecule whole. So a lower structure is missed in a few per cent or more. In 25 cases, 1.3 to 2 times the area moved the energy by 0.02 eV on average (1%), and 0.19 at most. On ten metallic faces two more held layers moved CO's and O's energies by 0.06 eV on average (2%), and by 0.13 at most.", "adsorption_energy_eV": {"r²SCAN+rVV10": -1.9, "rev-vdW-DF2": -1.72, "vdW-DF2": -0.96}, "agreement": "The 3 functionals agree on the sign. They span 0.94 eV, or 49% of r²SCAN+rVV10's value.", "lower_product_from_another_start": {"about": "So in r²SCAN+rVV10 the whole adsorbate is at best metastable. The barrier to this wasn't calculated and may be high, and other products may lie lower.", "binding": "It is split into C2H5S (bonded to the surface's W) and H (bonded to the surface's W). Within the adsorbate 1 S–H bond opened.", "energy_from_the_same_zero_eV": {"r²SCAN+rVV10": -3.94, "rev-vdW-DF2": -3.61, "vdW-DF2": -2.71}}, "log10_of_the_desorption_rate_per_s": {"about": "Only an estimate, which takes the binding energy for the barrier. Its prefactor of 1e16 per second is assumed, and could be off by two or three powers of ten. Each 0.1 eV of error in the energy is about another, and r²SCAN+rVV10 mostly binds too strongly, so the true rate is probably higher, and may lie outside the range. A reaction may come first.", "150 °C": {"r²SCAN+rVV10": -7, "range_over_the_functionals": [-7, 5]}, "300 °C": {"r²SCAN+rVV10": -1, "range_over_the_functionals": [-1, 8]}}, "in_r²SCAN+rVV10": {"geometry": {"about": "A bond here is a distance within 0.4 Å of the sum of two covalent radii, or 0.3 Å with H.", "binding": "Its S is bonded to 2 W of the surface.", "bonds_to_the_surface": {"adsorbate S (which had bonds to 1 C and 1 H) to surface W (which had 3 C among its neighbours)": {"ang": [2.42, 2.43], "bond_index_ICOBI": [0.5, 0.5]}}, "height_of_its_lowest_S_over_the_outermost_W_ang": 1.95, "its_most_changed_bonds_free_and_adsorbed_ang": {"S–H": [[1.343, 1.376]], "S–C": [[1.822, 1.84]]}, "angles_free_and_adsorbed_deg": {"at its bonded S": [[96.6], [94.1]]}, "largest_move_in_the_slab_but_for_H_ang": {"W": 0.06}, "shortest_distance_to_its_periodic_images_ang": 6.8}, "parts_of_the_energy_eV": {"straining_the_slab": 0.09, "straining_the_adsorbate": 0.04, "joining_the_two_in_those_shapes": -2.03}, "rVV10's_term_within_the_whole_eV": -0.42, "bader_charges_e": {"net_on_the_adsorbate's_atoms": -0.3, "at_its_closest_bonds_before_and_after": {"adsorbate S (which had bonds to 1 C and 1 H)": [0.0, -0.34], "surface W (which had 3 C among its neighbours)": [0.72, 0.84]}}, "dipole_of_the_free_adsorbate_debye": 1.72, "work_function_clean_and_covered_eV": [5.17, 3.75], "d_band_centre_of_the_clean_site_from_the_fermi_level_eV": {"W": 0.42}, "other_relaxed_structures": [{"binding": "Its S is bonded to 3 W of the surface, in a hollow with an atom of the next layer beneath it.", "closest_bonds": ["adsorbate S (which had bonds to 1 C and 1 H) to surface W (which had 3 C among its neighbours), 2.42 Å", "adsorbate S (which had bonds to 1 C and 1 H) to surface W (which had 3 C among its neighbours), 2.42 Å"], "energy_from_the_same_zero_eV": -1.87}, {"binding": "Its S is bonded to 3 W of the surface, in a hollow with no atom of the next layer beneath it.", "closest_bonds": ["adsorbate S (which had bonds to 1 C and 1 H) to surface W (which had 3 C among its neighbours), 2.42 Å", "adsorbate S (which had bonds to 1 C and 1 H) to surface W (which had 3 C among its neighbours), 2.42 Å"], "energy_from_the_same_zero_eV": -1.87}, {"binding": "Its S is bonded to 3 W of the surface; 1 of its H is bonded to 1 W of the surface.", "closest_bonds": ["adsorbate S (which had bonds to 1 C and 1 H) to surface W (which had 3 C among its neighbours), 2.41 Å", "adsorbate S (which had bonds to 1 C and 1 H) to surface W (which had 3 C among its neighbours), 2.54 Å"], "energy_from_the_same_zero_eV": -1.66}], "structure": {"about": "In Å, from the slab's nearest atom, with z along the outward normal.", "cell_ang": [[10.071, 0.0, 0.0], [-5.035, 8.721, 0.0], [0.0, 0.0, 29.0]], "adsorbate": ["C 0.79 -1.11 3.93", "C 1.92 -0.47 3.16", "S 1.29 0.73 1.92", "H 1.19 -1.82 4.65", "H 0.20 -0.36 4.48", "H 0.12 -1.64 3.25", "H 2.62 0.09 3.79", "H 2.49 -1.20 2.58", "H 0.78 1.59 2.86"], "nearest_atoms_of_the_slab": ["W 0.00 0.00 0.00", "W 2.58 1.49 0.00", "W 2.57 -1.47 -0.04", "W 0.02 2.95 -0.04", "C 1.71 0.01 -1.37", "W 0.04 -2.89 -0.05", "W 5.07 0.01 -0.05", "C -0.81 1.48 -1.38", "C 1.71 2.93 -1.38", "W 5.08 -2.90 -0.05"]}}, "as_the_other_functionals_relaxed_it": {"rev-vdW-DF2": {"lattice_longer_by_percent": 0.3, "bond_from_its_S_to_W_ang": 2.44}, "vdW-DF2": {"lattice_longer_by_percent": 2.4, "bond_from_its_S_to_W_ang": 2.54}}, "orbital_levels_from_the_vacuum_eV": {"about": "An empty level within 1.2 eV of the vacuum is left out.", "r²SCAN+rVV10": {"free_adsorbate": {"highest_filled": -5.78}}}, "runs_below": "They are those on the slab with its adsorbate, and any that ran out of memory. The references' had like inputs, and are left out with their warnings. The first steps were stopped after six on purpose, which the DFT code can call a failure.", "run_times": ["relaxations with a learned potential, and not DFT (93 atoms): 31 s on one shared H100.", "search for poses with the learned potential PET-MAD-S 1.6.0 and D3 (93 atoms): 1,187 s on 16 vCPUs (AMD EPYC).", "r²SCAN+rVV10 first steps from several poses in the DFT code, 4 runs (93 atoms): 247 to 913 s each on 8 vCPUs (AMD EPYC, Intel Xeon).", "r²SCAN+rVV10 relaxation, 5 runs (93 atoms): 73 to 681 s each on 8 vCPUs (AMD EPYC, Intel Xeon).", "r²SCAN+rVV10 single point, 6 runs (93 atoms): 248 to 1,057 s each on 8 vCPUs (AMD EPYC, Intel Xeon).", "rev-vdW-DF2 relaxation, 2 runs (93 atoms): 180 to 271 s each on 8 vCPUs (AMD EPYC, Intel Xeon).", "rev-vdW-DF2 single point, 2 runs (93 atoms): 127 to 130 s each on 8 vCPUs (AMD EPYC, Intel Xeon).", "vdW-DF2 relaxation, 2 runs (93 atoms): 200 to 597 s each on 8 vCPUs (AMD EPYC, Intel Xeon).", "vdW-DF2 single point, 2 runs (93 atoms): 107 to 191 s each on 8 vCPUs (AMD EPYC, Intel Xeon)."]}